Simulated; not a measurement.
{"formula": "MgV2O4", "space_group": "P1", "property": "band gap", "method": {"name": "HSE06, without phonons or spin–orbit coupling", "program": "dft", "known_error": "In our tests on seven magnetic oxides of Ti or V, HSE06's gap was 0.9 to 2.2 eV wider than the measured one."}, "notes": ["Whether the gap is direct is judged in the zone of the magnetic cell, which is twice as large as the crystal's primitive cell and folds its bands.", "Excitations within a partly filled d shell can absorb light far below this gap.", "The remaining notes are on the crystal's structure and ground state.", "r²SCAN+U can choose the wrong magnetic order, or give one to a crystal that really has none.", "With a U, an order of the d orbitals can distort a crystal far more than it really does."], "caution": "The crystal's structure or ground state is in some doubt; see the notes after the results.", "structure": {"cell": {"a": 5.937, "b": 5.942, "c": 14.588, "alpha": 90.21, "beta": 90.34, "gamma": 119.69}, "sites": [["Mg", "1a", 0, 0, 0], ["Mg", "1a", 0.0063, 0.005, 0.3746], ["Mg", "1a", 0.1667, 0.3323, 0.833], ["Mg", "1a", 0.3337, 0.6657, 0.6662], ["Mg", "1a", 0.5011, 0.9993, 0.5006], ["Mg", "1a", 0.8348, 0.6672, 0.1659], ["V", "1a", 0.1633, 0.8305, 0.8325], ["V", "1a", 0.3315, 0.161, 0.1663], ["V", "1a", 0.333, 0.6581, 0.2926], ["V", "1a", 0.3355, 0.6693, 0.0422], ["V", "1a", 0.5062, 0.4999, 0.5001], ["V", "1a", 0.6618, 0.3257, 0.957], ["V", "1a", 0.6658, 0.8342, 0.8334], ["V", "1a", 0.6687, 0.3296, 0.3364], ["V", "1a", 0.6687, 0.3382, 0.7104], ["V", "1a", 0.8339, 0.1626, 0.1675], ["V", "1a", 0.9983, 0.994, 0.6226], ["V", "1a", 0.9992, 0.4983, 0.4995], ["O", "1a", 0.0022, 0.0064, 0.2395], ["O", "1a", 0.0186, 0.5178, 0.7538], ["O", "1a", 0.1633, 0.3213, 0.0865], ["O", "1a", 0.1663, 0.8486, 0.0877], ["O", "1a", 0.1704, 0.8173, 0.5783], ["O", "1a", 0.1708, 0.3453, 0.5785], ["O", "1a", 0.313, 0.1473, 0.9128], ["O", "1a", 0.3314, 0.6704, 0.9105], ["O", "1a", 0.3375, 0.6613, 0.4225], ["O", "1a", 0.3669, 0.1901, 0.4188], ["O", "1a", 0.4945, 0.9855, 0.7536], ["O", "1a", 0.4972, 0.516, 0.7548], ["O", "1a", 0.5048, 0.0086, 0.2494], ["O", "1a", 0.5069, 0.4775, 0.2481], ["O", "1a", 0.6492, 0.8152, 0.5794], ["O", "1a", 0.666, 0.3254, 0.0904], ["O", "1a", 0.6669, 0.3368, 0.5791], ["O", "1a", 0.6849, 0.8499, 0.0871], ["O", "1a", 0.8277, 0.1879, 0.4193], ["O", "1a", 0.8297, 0.6463, 0.4205], ["O", "1a", 0.8336, 0.1491, 0.9118], ["O", "1a", 0.8352, 0.6777, 0.9136], ["O", "1a", 0.9779, 0.4802, 0.2489], ["O", "1a", 0.9988, 0.9943, 0.7552]], "relaxed_in": "r²SCAN+U (U = 1 eV on V)", "starting_structure": "a calculated one from the Alexandria database"}, "values": {"band_gap_eV": 2.63, "gap_type": "indirect", "least_direct_gap_eV": 2.73, "sizes_of_the_largest_moments_within_atomic_spheres_μB": {"V": 1.52}}, "measured": ["Measured on MgV2O4 (tetragonally distorted spinel, I-4m2): ordered moment 0.47 μB (for V, neutron diffraction)."], "ground_state": {"method": "r²SCAN+U", "program": "dft", "energy_above_hull_meV_per_atom": 56, "band_gap_eV": 1.18, "magnetic_order": "antiferromagnetic"}, "notes_on_the_results": {"notes": ["The remaining notes are on the crystal's structure and ground state.", "The crystal's relaxation began in space group Cm with 42 atoms in the primitive cell, and didn't keep that symmetry.", "The crystal lies 56 meV per atom above another structure of this formula, one from the Materials Project in space group I4_1/a."]}, "run_times": {"this_property": ["HSE06 single point with band energies (84 atoms, 6 k-points, bands at 2 k-points, spin-polarised): 5.4 min on 32 vCPUs (Intel Xeon)."]}}